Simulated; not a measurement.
{"formula": "Cu2ZrSeS2", "space_group": "C2/m", "property": "Seebeck coefficient against doping and temperature", "of": {"carriers": "electrons"}, "method": {"name": "Boltzmann equation at a constant relaxation time, on r²SCAN's bands with spin–orbit coupling", "program": "The DFT code and BoltzTraP2 26.3.1", "known_error": "In our tests on 18 doped crystals with gaps under 1 eV in r²SCAN, it missed 76 measured coefficients by 24 μV/K in the median, and nine in ten by under 100. Our checks add no k-points between the lines that a note describes, so a value can occasionally be off by several times what they show, above all where many bands cross near an edge, as in a supercell."}, "notes": ["Each mass is that of one parabolic band with as many electrons and the same conductivity or Seebeck coefficient. Those are of the electrons alone, and count the undoped crystal's own among them.", "The values without an axis are for grains of all orientations side by side. In so low a symmetry the axes are the conductivity's principal ones, which are found anew at each doping and temperature.", "While one sign of carrier conducts, the coefficient depends on how the relaxation time changes with energy, and not on its length. The second set of values has scattering in proportion to the density of states, which in doped crystals missed measurements by more, nearly always falling short, and sometimes had the wrong sign.", "Doping only moves the Fermi level in the static crystal's bands, which is crude at 10²¹ per cm³. Phonon drag and polarons are left out, and whether the crystal can be so doped or so heated isn't calculated.", "The remaining notes are on the crystal's structure and ground state.", "r²SCAN puts Cu's and Ag's filled d levels too high, so such a compound's gap is typically 0.6 to 1.1 eV too narrow, and can close."], "caution": "Some of these results are doubtful; see the notes after them.", "values": {"net_doping_per_cm3": [1e+18, 1e+19, 1e+20, 1e+21], "seebeck_coefficient_microvolt_per_K": {"300 K": [-499, -304, -135, -20], "600 K": [-579, -400, -212, -42], "900 K": [-161, -399, -250, -66]}, "seebeck_coefficient_with_scattering_by_density_of_states_microvolt_per_K": {"300 K": [-444, -250, -82, -21], "600 K": [-514, -338, -154, -36], "900 K": [-172, -354, -202, -47]}, "seebeck_coefficient_by_axis_microvolt_per_K": {"best conducting": {"300 K": [-502, -308, -142, -27], "600 K": [-591, -411, -222, -50], "900 K": [-220, -417, -260, -71]}, "second": {"300 K": [-496, -301, -128, 17], "600 K": [-566, -382, -190, -3], "900 K": [-107, -376, -222, -37]}, "third": {"300 K": [-483, -287, -109, -10], "600 K": [-522, -365, -175, -24], "900 K": [91, -298, -220, -71]}}, "conductivity_over_relaxation_time_1e18_per_ohm_m_s": {"300 K": [0.035, 0.35, 3.4, 25], "600 K": [0.034, 0.33, 3.2, 23], "900 K": [0.13, 0.32, 2.9, 21]}, "conductivity_over_relaxation_time_by_axis_1e18_per_ohm_m_s": {"best conducting": {"300 K": [0.068, 0.68, 6.7, 62], "600 K": [0.069, 0.67, 6.7, 57], "900 K": [0.26, 0.69, 6.3, 52]}, "second": {"300 K": [0.026, 0.26, 2.5, 11], "600 K": [0.023, 0.22, 2.1, 9.6], "900 K": [0.078, 0.2, 1.7, 8.8]}, "third": {"300 K": [0.011, 0.11, 1.0, 3.8], "600 K": [0.009, 0.086, 0.77, 3.5], "900 K": [0.045, 0.077, 0.61, 3.3]}}, "undoped_seebeck_coefficient_microvolt_per_K": {"300 K": 134, "600 K": -26, "900 K": -60}, "undoped_seebeck_coefficient_with_scattering_by_density_of_states_microvolt_per_K": {"300 K": 368, "600 K": 39, "900 K": -90}, "undoped_seebeck_coefficient_by_axis_microvolt_per_K": {"best conducting": {"300 K": 171, "600 K": -70, "900 K": -126}, "second": {"300 K": -220, "600 K": -28, "900 K": 29}, "third": {"300 K": 405, "600 K": 184, "900 K": 141}}, "undoped_conductivity_over_relaxation_time_1e18_per_ohm_m_s": {"300 K": 3.6e-06, "600 K": 0.0072, "900 K": 0.12}, "undoped_conductivity_over_relaxation_time_by_axis_1e18_per_ohm_m_s": {"best conducting": {"300 K": 7.2e-06, "600 K": 0.014, "900 K": 0.24}, "second": {"300 K": 2e-06, "600 K": 0.0044, "900 K": 0.075}, "third": {"300 K": 1.6e-06, "600 K": 0.0029, "900 K": 0.046}}, "undoped_carriers_of_each_sign_per_cm3": {"300 K": 45000000000000.0, "600 K": 1.1e+17, "900 K": 2.3e+18}, "fermi_level_above_the_conduction_band_bottom_eV": {"300 K": [-0.08, -0.02, 0.07, 0.28], "600 K": [-0.23, -0.11, 0.03, 0.28], "900 K": [-0.31, -0.21, -0.02, 0.26]}, "conductivity_mass_in_electron_masses": {"300 K": [0.81, 0.81, 0.83, 1.1], "600 K": [0.86, 0.86, 0.88, 1.2], "900 K": [0.95, 0.95, 0.98, 1.3]}, "seebeck_mass_in_electron_masses": {"300 K": [1.0, 1.0, 1.1, 0.67], "600 K": [1.1, 1.1, 1.1, 0.71], "900 K": [1.1, 1.1, 1.1, 0.75]}, "highest_power_factor_over_relaxation_time_1e10_W_per_m_K2_s": {"300 K": 6.9, "600 K": 16, "900 K": 21}, "doping_at_that_power_factor_per_cm3": {"300 K": 3e+20, "600 K": 2e+20, "900 K": 3e+20}, "seebeck_coefficient_at_that_power_factor_microvolt_per_K": {"300 K": -91, "600 K": -154, "900 K": -175}, "with_a_coefficient_of_at_least_100_microvolt_per_K": {"highest_power_factor_over_relaxation_time_1e10_W_per_m_K2_s": {"300 K": 6.8}, "doping_at_that_power_factor_per_cm3": {"300 K": 2e+20}, "seebeck_coefficient_at_that_power_factor_microvolt_per_K": {"300 K": -101}}, "gap_of_these_bands_eV": 0.67}, "structure": {"cell": {"a": 18.874, "b": 3.809, "c": 6.8, "beta": 98.13}, "sites": [["Cu", "4i", 0.0443, 0, 0.1711], ["Cu", "4i", 0.2931, 0, 0.5617], ["Zr", "4i", 0.3563, 0, 0.9635], ["Se", "4i", 0.2463, 0, 0.2177], ["S", "4i", 0.0801, 0, 0.8468], ["S", "4i", 0.4136, 0, 0.6633]], "relaxed_in": "r²SCAN", "starting_structure": "a calculated one from the Open Quantum Materials Database"}, "ground_state": {"method": "r²SCAN", "program": "dft", "energy_above_hull_meV_per_atom": 2, "magnetic_order": "none"}, "notes_on_the_results": {"notes": ["The undoped crystal's own electrons and holes change the coefficient by 10 μV/K or more up to 10¹⁸ per cm³ at 600 K and up to 10¹⁹ at 900 K, and the second set's often at heavier doping and lower temperature too. Those values hang on the gap, and on giving electrons and holes the same relaxation time. r²SCAN usually makes a gap too narrow. HSE06 gives these bands a gap of 1.23 eV.", "The bands have a gap of 0.67 eV, against a gap of 0.69 eV without spin–orbit coupling.", "Within 0.3 eV of their bottom, the conduction bands have minima at the zone-boundary point k = (0, 0, 0.5) (one valley). Here k is in the reciprocal axes of the conventional cell. Valleys with a barrier of under 15 meV between them count as one. Where two bands cross, the interpolation can make the crossing look like a valley.", "The sums count the calculated bands' states within 1.2 eV of the band edges, with BoltzTraP2's limit on the Fermi function's argument (fd._FD_XMAX) set to 60. For the second set, our script finds the mean squared velocity at each energy in bins of 0.005 meV, on up to eight randomly shifted k-meshes.", "BoltzTraP2 interpolated the bands from 992 k-points that symmetry leaves distinct, and misses further points near the edges by about 2 meV. The crystal's lattice planes lie up to 9.3 Å apart, so each k-point near a band edge was put on a line of 16 across the zone, at right angles to those planes. As a check, the sums were repeated with lines of half as many, and with a Fourier series that is smoother from one line to the next, each time with other random shifts. That changes the given tables of Seebeck coefficients and conductivities by 2% or less, with a coefficient's size taken as at least 86 μV/K and at most 500.", "The undoped values hang on the gap, and the coefficient above all on the assumption that electrons and holes have the same relaxation time. At 600 K the two sets disagree even in its sign, so the bands alone don't settle it. At 300 K they hold only for a perfect crystal, since a real one's defects can outnumber so few carriers.", "The highest power factor is sought among the dopings of 10¹⁷ to 10²¹ per cm³ that give the coefficient the carriers' own sign, and leave the Fermi level within 0.5 eV of the gap. At 300 K its coefficient is under 100 μV/K in size, so the carriers' own conduction of heat would leave a poor thermoelectric."]}, "run_times": {"this_property": ["r²SCAN+SOC single point with band energies, 3 runs (12 atoms, 100 k-points): from 36 s (bands at 51 k-points) to 66 s (bands at 141 k-points) on 16 vCPUs (Intel Xeon), summing to 2.8 min.", "r²SCAN+SOC single point with band energies, 3 runs (12 atoms, 100 k-points): from 1.7 min (bands at 248 k-points) to 2.4 min (bands at 247 k-points) on 16 vCPUs (Intel Xeon), summing to 6.0 min.", "BoltzTraP2, band interpolation and Boltzmann transport, 3 runs (12 atoms, 11 bands): from 17 s (504 irreducible k-points) to 26 s (992 irreducible k-points) on 4 vCPUs (AMD EPYC), summing to 63 s.", "BoltzTraP2, band interpolation and search for valleys (12 atoms, 11 bands, 255 irreducible k-points): 2 s on 4 vCPUs (AMD EPYC).", "Together these used 2.4 vCPU-hours."]}}